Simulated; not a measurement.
{"formula": "InGaP2", "space_group": "I-42d", "property": "point defect", "of": {"defect": "interstitial H"}, "method": {"name": "r²SCAN supercell at one k-point, searched from several starting structures in PBEsol, corrected for its size, and set against HSE06's band edges", "program": "VASP 6.6.1, with our DFT code for the band edges and the permittivity, and pydefect 0.10.1 for the correction", "known_error": "Hydrogen's levels were 0.07 eV from measured ones on average in eight semiconductors; formation energies were 0.5 eV off for Schottky and Frenkel pairs, nearly all in halides, and a like calculation of neutral oxygen vacancies was 0.8 eV off."}, "notes": ["Charges from +1 to −1 were calculated, in a supercell of 48 atoms whose images lie 10.6 Å apart. There, at one mean-value k-point, away from Γ, VASP relaxed ten defect structures with PBEsol, and then, with r²SCAN, the best at each charge that the defect held. A relaxation stops, often at its first step in the second functional, once it is predicted to gain under 4 meV more in the first or 8 meV in the second, and that gain is counted. One that runs out of steps may have up to 50 meV left. The size correction (after Kumagai and Oba) uses a static permittivity of 12.1 to 12.2 by axis.", "H₂ is taken as no richer than at 1000 K and 1 bar, and all else is at 0 K.", "Only its likeliest places were calculated, so a lower one may have been missed. Only the nearest neighbours are listed, so longer bonds may be left out.", "The remaining notes are on the crystal's structure and ground state.", "The gap in r²SCAN is typically 20 to 30% too narrow, by our tests."], "caution": "The crystal's structure or ground state is in some doubt; see the notes after the results.", "values": {"host_band_gap_eV": 1.97, "stable_charges": [1, -1], "transition_levels": [{"charges": "+1/-1", "above_valence_band_eV": 1.29, "below_conduction_band_eV": 0.67}], "formation_energy_with_fermi_level_at_valence_band_top_eV": {"+1": 0.93, "-1": 3.52}, "formation_energy_with_fermi_level_in_mid_gap_eV": 1.91, "growth_for_these_energies": {"favours_the_defect": "most", "chemical_potentials_from_elements_at_0_K_eV": {"H": -0.71}, "in_equilibrium_with": ["H₂ gas at 1000 K and 1 bar"]}}, "structure": {"cell": {"a": 5.69, "c": 11.279}, "sites": [["In", "4a", 0, 0, 0], ["Ga", "4b", 0, 0, 0.5], ["P", "8d", 0.2771, 0.25, 0.125]], "relaxed_in": "r²SCAN", "starting_structure": "a calculated one from the Alexandria database"}, "ground_state": {"method": "r²SCAN", "program": "our DFT code", "energy_above_hull_meV_per_atom": 12, "magnetic_order": "none"}, "notes_on_the_results": {"notes": ["Aligned by the mean electrostatic potential, HSE06's valence-band top lies 0.25 eV below r²SCAN's, and its conduction-band bottom 0.13 eV above r²SCAN's, whose gap is 1.59 eV with the supercell's settings. Unless it is said below, a deep level stays put while those edges move, so its depth changes by that edge's shift.", "The level (+1/−1) takes more than one electron at once (negative U), and there the charge 0 lies 0.37 eV higher with its electron self-trapped (and its self-interaction taken out).", "At a charge of +1, it has 1 P at 1.41 Å. At a charge of −1, it has 1 Ga at 1.82 Å and 2 In at 2.32 Å.", "The following capture's numbers are only for information, and aren't settled, since one of its two states is never stable. At a charge of 0 the defect can capture a hole from the valence-band top, which frees 1.67 eV. The atoms then move, by 3.4 amu^½ Å in mass-weighted distance, and give 0.41 eV to phonons, so the emission peaks at 1.26 eV. Of that relaxation, 0.04 eV is the correction for the cell's size, mostly for the ions' polarisation beyond it. The motion and its forces are only those within the cell. By the forces that set off that motion, the phonons' mean energy is 132 meV, and so the Huang–Rhys factor is 3.1. That makes the band 0.54 eV wide at half its height in the cold, and 0.55 eV at 300 K. The two states' parabolas cross 0.97 eV up, which is the classical barrier to capture without light. Any error in HSE06's gap passes into these energies. This capture is at the level (+1/0), 1.67 eV above the valence-band top and 0.30 eV below the conduction-band bottom. That isn't among the levels above, since the state at a charge of 0 misses being stable by 0.37 eV where it comes nearest. In that state the electron traps itself. 32% of its orbital is on one In, with 26% on one P nearby. The In's 3 bonds to P, of 2.47 to 2.51 Å, lengthen by between 0.02 and 0.06 Å. The In moves 0.25 Å relative to those neighbours. Farther out, one H at 2.11 Å moves most, by 0.46 Å.", "With the Fermi level at the valence-band top, the formation energy is 2.60 eV at a charge of 0. By these runs that charge is never stable.", "The remaining notes are on the crystal's structure and ground state.", "Learned potentials relaxed some other structures of this formula and put them higher, and DFT didn't calculate them, so one may still be lower."]}, "run_times": {"this_property": ["Our DFT code, r²SCAN single point (8 atoms, 75 k-points): 7 s on 4 vCPUs (AMD EPYC).", "Our DFT code, HSE06 single point with band energies (8 atoms, 75 k-points, bands at 3 k-points): 41 s on 16 vCPUs (Intel Xeon).", "Our DFT code, r²SCAN single point with band energies (8 atoms, 5×5×5 k-mesh, bands at 4 k-points): 5 s on 4 vCPUs (AMD EPYC).", "Our DFT code, r²SCAN DFPT Γ-point phonons, permittivity and Born charges with their ground state (8 atoms, 75 k-points, 8×8×8 k-mesh for the density and further k-points of its own for the field's response): 34 s on 16 vCPUs (AMD EPYC).", "pydefect, finite-size charge corrections, 14 runs: 2 s each on 4 vCPUs (Intel Xeon), summing to 28 s.", "Its runs, timed or not, include those on the perfect crystal, and any on an element, but not those behind its hull of competing phases."]}}